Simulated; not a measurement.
{"series": "Permittivity and gap: perovskite CaTiO₃ with 7 M for Ti in 8 formula units, with its cations in a quasi-random order, stress-free", "what_changes": "M", "about": "These values are gathered from the members' own records, and the series may have further members that aren't given here. A pair of members is compared in the methods that have both. The methods disagree on it if two put it in opposite orders, each by more than any stated margin, and it's otherwise too close to tell if one is within that margin. Signs are counted likewise. A percentage is null where the mean size is within the margin. Agreement between methods doesn't show that they're right.", "quantities": [{"quantity": "1000 over the mean static permittivity", "methods_and_checks": ["DFT in VASP at 0 K, in small ordered cells, from structures that the learned potential PET-MAD proposed. Each functional has its own relaxations. A ferroelectric cell's permittivity is that of one frozen domain. So a dopant or strain that makes it more polar can lower it here, and yet raise it at room temperature, by bringing the Curie point nearer. No such permittivity has a check against measurements. Of the checks against measurements that bear on such cells, r²SCAN+rVV10 passed 2 and missed 1, as the members' records say. It missed the check of changes with doping and alloying. A doped cell is one arrangement in one shape of cell, either of which can decide the sign of a change. Undoped CaTiO₃'s permittivity in r²SCAN+rVV10 is about 290 to 590 along its axes, against a measured 170 at room temperature (quoted by Železný and others)."], "members": [{"member": "Hf", "r²SCAN+rVV10": 26.1, "PBEsol": 21.9, "LDA": 25.7}, {"member": "Sn", "r²SCAN+rVV10": 50.2, "PBEsol": 43.7, "LDA": 48.3}, {"member": "Zr", "note": "Its own record lists a doubt.", "r²SCAN+rVV10": 17.4, "PBEsol": 13.9, "LDA": 18.9}], "agreement": {"margin": 0.5, "all methods": {"on_each_member's_sign": {"agree": 3, "disagree": 0}, "on_each_pair's_order": {"agree": 3, "disagree": 0}}, "PBEsol against r²SCAN+rVV10": {"on_each_member's_sign": {"agree": 3, "disagree": 0}, "on_each_pair's_order": {"agree": 3, "disagree": 0}, "mean_difference": -4.73, "mean_absolute_difference_as_percent_of_the_mean_size": 15.2, "mean_absolute_difference_in_changes_between_members_as_percent_of_their_mean_size": 9.1}, "LDA against r²SCAN+rVV10": {"on_each_member's_sign": {"agree": 3, "disagree": 0}, "on_each_pair's_order": {"agree": 3, "disagree": 0}, "mean_difference": -0.267, "mean_absolute_difference_as_percent_of_the_mean_size": 4.1, "mean_absolute_difference_in_changes_between_members_as_percent_of_their_mean_size": 10.4}}}, {"quantity": "the permittivity between fields of ±1 MV/cm along the most polarisable axis", "methods_and_checks": ["DFT in VASP at 0 K, in small ordered cells, from structures that the learned potential PET-MAD proposed. Each functional has its own relaxations. For such cells it has no check against measurements. A doped cell is one arrangement in one shape of cell, either of which can decide the sign of a change."], "members": [{"member": "Hf", "r²SCAN+rVV10": 46.3, "PBEsol": 57.4, "LDA": 49.6}, {"member": "Sn", "r²SCAN+rVV10": 24.0, "PBEsol": 29.5, "LDA": 26.5}, {"member": "Zr", "note": "Its own record lists a doubt.", "r²SCAN+rVV10": 71.2, "PBEsol": 86.0, "LDA": 68.6}], "agreement": {"margin": 2.1, "all methods": {"on_each_member's_sign": {"agree": 3, "disagree": 0}, "on_each_pair's_order": {"agree": 3, "disagree": 0}}, "PBEsol against r²SCAN+rVV10": {"on_each_member's_sign": {"agree": 3, "disagree": 0}, "on_each_pair's_order": {"agree": 3, "disagree": 0}, "mean_difference": 10.5, "mean_absolute_difference_as_percent_of_the_mean_size": 22.2, "mean_absolute_difference_in_changes_between_members_as_percent_of_their_mean_size": 19.7}, "LDA against r²SCAN+rVV10": {"on_each_member's_sign": {"agree": 3, "disagree": 0}, "on_each_pair's_order": {"agree": 3, "disagree": 0}, "mean_difference": 1.07, "mean_absolute_difference_as_percent_of_the_mean_size": 5.9, "mean_absolute_difference_in_changes_between_members_as_percent_of_their_mean_size": 12.5}}}, {"quantity": "the gap, in eV", "methods_and_checks": ["DFT in VASP at 0 K, in small ordered cells, from structures that the learned potential PET-MAD proposed. Each functional has its own relaxations, but for the hybrids and any G₀W₀, which are on the r²SCAN+rVV10 structures. Of the checks against measurements that bear on such cells, HSE06 passed 1 and missed none, as the members' records say. A doped cell is one arrangement in one shape of cell, either of which can decide the sign of a change."], "members": [{"member": "Hf", "r²SCAN+rVV10": 3.75, "PBEsol": 3.31, "LDA": 3.32, "HSE06": 4.97, "dielectric-dependent hybrid": 5.4}, {"member": "Sn", "r²SCAN+rVV10": 3.62, "PBEsol": 2.89, "LDA": 3.15, "HSE06": 4.62, "dielectric-dependent hybrid": 5.11}, {"member": "Zr", "note": "Its own record lists a doubt.", "r²SCAN+rVV10": 3.72, "PBEsol": 3.28, "LDA": 3.3, "HSE06": 4.93, "dielectric-dependent hybrid": 5.26}], "agreement": {"margin": 0.02, "all methods": {"on_each_member's_sign": {"agree": 3, "disagree": 0}, "on_each_pair's_order": {"agree": 2, "disagree": 0, "too_close_to_tell": 1}}, "PBEsol against r²SCAN+rVV10": {"on_each_member's_sign": {"agree": 3, "disagree": 0}, "on_each_pair's_order": {"agree": 3, "disagree": 0}, "mean_difference": -0.537, "mean_absolute_difference_as_percent_of_the_mean_size": 14.5, "mean_absolute_difference_in_changes_between_members_as_percent_of_their_mean_size": 223.1}, "LDA against r²SCAN+rVV10": {"on_each_member's_sign": {"agree": 3, "disagree": 0}, "on_each_pair's_order": {"agree": 2, "disagree": 0, "too_close_to_tell": 1}, "mean_difference": -0.44, "mean_absolute_difference_as_percent_of_the_mean_size": 11.9, "mean_absolute_difference_in_changes_between_members_as_percent_of_their_mean_size": 38.5}, "HSE06 against r²SCAN+rVV10": {"on_each_member's_sign": {"agree": 3, "disagree": 0}, "on_each_pair's_order": {"agree": 3, "disagree": 0}, "mean_difference": 1.14, "mean_absolute_difference_as_percent_of_the_mean_size": 30.9, "mean_absolute_difference_in_changes_between_members_as_percent_of_their_mean_size": 169.2}, "dielectric-dependent hybrid against r²SCAN+rVV10": {"on_each_member's_sign": {"agree": 3, "disagree": 0}, "on_each_pair's_order": {"agree": 3, "disagree": 0}, "mean_difference": 1.56, "mean_absolute_difference_as_percent_of_the_mean_size": 42.2, "mean_absolute_difference_in_changes_between_members_as_percent_of_their_mean_size": 123.1}}}]}